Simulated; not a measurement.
{"formula": "C9H10N2", "space_group": "P2_1", "property": "electric field gradients and quadrupole couplings", "method": {"name": "r²SCAN+rVV10", "program": "dft", "known_error": "In our tests on 74 crystals, 83 quadrupole couplings of various elements lay typically 10% from the measured ones, and within 25% four times in five, though small ones can be far off."}, "notes": ["The gradients are for atoms at rest. Vzz is the tensor's principal value of largest size. A coupling is the size of eQVzz/h, for the isotope's tabulated quadrupole moment Q (Stone, IAEA, INDC(NDS)-0833, 2021). A site's number counts its element's sites in the structure's order.", "Our tests had no ²H, and no ¹⁴N in a molecule. Where water or a CH₃, NH₃ or NH₄ group turns, a measured coupling is an average, and can be far smaller.", "The remaining notes are on the crystal's structure and ground state.", "In a crystal of molecules, the gap in r²SCAN+rVV10 was typically 35 to 45% narrower than by G₀W₀ in our tests."], "caution": "Some of these results are doubtful; see the notes after them.", "structure": {"cell": {"a": 5.902, "b": 7.124, "c": 9.005, "beta": 100.77}, "sites": [["C", "2a", 0.0145, 0, 0.3453], ["C", "2a", 0.1185, 0.564, 0.1474], ["C", "2a", 0.2032, 0.1124, 0.3381], ["C", "2a", 0.2053, 0.4643, 0.7634], ["C", "2a", 0.2137, 0.5401, 0.9183], ["C", "2a", 0.2634, 0.9695, 0.5657], ["C", "2a", 0.3077, 0.6775, 0.1481], ["C", "2a", 0.3606, 0.0929, 0.478], ["C", "2a", 0.368, 0.6627, 1.0027], ["H", "2a", 0.0544, 0.3224, 0.4794], ["H", "2a", 0.0682, 0.8908, 0.025], ["H", "2a", 0.0183, 0.5368, 0.2337], ["H", "2a", 0.2248, 0.1979, 0.2428], ["H", "2a", 0.2354, 0.3121, 0.7692], ["H", "2a", 0.3511, 0.5234, 0.7197], ["H", "2a", 0.3265, 0.9163, 0.6781], ["H", "2a", 0.3892, 0.7631, 0.2415], ["H", "2a", 0.509, 0.7324, 0.964], ["H", "2a", 0.5253, 0.1617, 0.51], ["N", "2a", 0.0549, 0.9139, 0.4835], ["N", "2a", 0.0642, 0.4817, 0.0082]], "relaxed_in": "r²SCAN+rVV10", "starting_structure": "a measured one from the Crystallography Open Database"}, "values": {"sites": {"C1": {"Vzz_1e21_V_per_m2": -2.01, "asymmetry": 0.45}, "C2": {"Vzz_1e21_V_per_m2": -2.12, "asymmetry": 0.53}, "C3": {"Vzz_1e21_V_per_m2": 1.13, "asymmetry": 0.24}, "C4": {"Vzz_1e21_V_per_m2": 0.84, "asymmetry": 0.9}, "C5": {"Vzz_1e21_V_per_m2": -1.97, "asymmetry": 0.6}, "C6": {"Vzz_1e21_V_per_m2": -2.1, "asymmetry": 0.59}, "C7": {"Vzz_1e21_V_per_m2": 1.45, "asymmetry": 0.31}, "C8": {"Vzz_1e21_V_per_m2": 1.52, "asymmetry": 0.31}, "C9": {"Vzz_1e21_V_per_m2": 1.28, "asymmetry": 0.16}, "H1": {"Vzz_1e21_V_per_m2": 3.32, "asymmetry": 0.14, "isotope": "2H", "quadrupole_coupling_size_MHz": 0.23, "highest_NQR_line_MHz": 0.18}, "H2": {"Vzz_1e21_V_per_m2": 3.34, "asymmetry": 0.14, "isotope": "2H", "quadrupole_coupling_size_MHz": 0.231, "highest_NQR_line_MHz": 0.181}, "H3": {"Vzz_1e21_V_per_m2": 2.99, "asymmetry": 0.1, "isotope": "2H", "quadrupole_coupling_size_MHz": 0.207, "highest_NQR_line_MHz": 0.16}, "H4": {"Vzz_1e21_V_per_m2": 3.0, "asymmetry": 0.07, "isotope": "2H", "quadrupole_coupling_size_MHz": 0.207, "highest_NQR_line_MHz": 0.159}, "H5": {"Vzz_1e21_V_per_m2": 2.65, "asymmetry": 0.04, "isotope": "2H", "quadrupole_coupling_size_MHz": 0.183, "highest_NQR_line_MHz": 0.139}, "H6": {"Vzz_1e21_V_per_m2": 2.67, "asymmetry": 0.03, "isotope": "2H", "quadrupole_coupling_size_MHz": 0.185, "highest_NQR_line_MHz": 0.14}, "H7": {"Vzz_1e21_V_per_m2": 2.97, "asymmetry": 0.09, "isotope": "2H", "quadrupole_coupling_size_MHz": 0.205, "highest_NQR_line_MHz": 0.159}, "H8": {"Vzz_1e21_V_per_m2": 3.02, "asymmetry": 0.08, "isotope": "2H", "quadrupole_coupling_size_MHz": 0.209, "highest_NQR_line_MHz": 0.161}, "H9": {"Vzz_1e21_V_per_m2": 2.99, "asymmetry": 0.08, "isotope": "2H", "quadrupole_coupling_size_MHz": 0.207, "highest_NQR_line_MHz": 0.159}, "H10": {"Vzz_1e21_V_per_m2": 3.0, "asymmetry": 0.07, "isotope": "2H", "quadrupole_coupling_size_MHz": 0.207, "highest_NQR_line_MHz": 0.159}, "N1": {"Vzz_1e21_V_per_m2": -4.92, "asymmetry": 0.2, "Vzz_axis": "at 89° to the line to its nearest atom, an H", "isotope": "14N", "quadrupole_coupling_size_MHz": 2.43, "highest_NQR_line_MHz": 1.94}, "N2": {"Vzz_1e21_V_per_m2": -4.81, "asymmetry": 0.23, "Vzz_axis": "at 89° to the line to its nearest atom, an H", "isotope": "14N", "quadrupole_coupling_size_MHz": 2.38, "highest_NQR_line_MHz": 1.92}}}, "ground_state": {"method": "r²SCAN+rVV10", "program": "dft", "energy_above_hull_meV_per_atom": 170, "magnetic_order": "none"}, "notes_on_the_results": {"notes": ["By Löwdin's projections, N1's p orbital along the axis of Vzz holds 1.52 electrons, and the two across it 1.24 each on average; N2's p orbital along the axis of Vzz holds 1.52 electrons, and the two across it 1.24 each on average. These counts move charge from anions to cations, so they compare only between sites with like neighbours, and to about 0.03 electron. In our tests such counts followed large changes of a gradient, but not always those of about 10%.", "Where the asymmetry is near 1, Vzz's sign and axis say little.", "The remaining notes are on the crystal's structure and ground state.", "Its volume ends 5% smaller than in the measured structure from which it began. The calculation leaves out thermal and zero-point expansion."]}, "run_times": {"this_property": ["r²SCAN+rVV10 single point with electric field gradients (42 atoms, 112 k-points): 8 s on 16 vCPUs (AMD EPYC).", "r²SCAN+rVV10 single point (42 atoms, 112 k-points): 25 s on 16 vCPUs (Intel Xeon).", "Together these used 8.8 vCPU-minutes."]}}